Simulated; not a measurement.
{"material": "amorphous Hf₀.₉Mg₀.₁O₁.₉ on Ge", "family": "amorphous insulators on silicon, germanium and other cubic channels", "design": {"channel": "Ge", "host": "Hf", "guest": "Mg", "share": 0.1, "nitrogen": 0}, "what": "one cell of amorphous Hf₀.₉Mg₀.₁O₁.₉", "formula": "Hf32Mg4O68", "method": "Quenched from the melt with the learned potential PET-MAD, which also gave the vibrations, and relaxed with its cell in r²SCAN (our DFT code). The gap with vibrations is from one snapshot, so its difference from the gap at rest is noisy. A gap is at Γ. It passes over one filled level for every 20 anions, and up to as many empty ones that are spread over fewer than ten atoms. The optical permittivity is from r²SCAN in VASP.", "check_against_measurements": {"summary": "This method failed its check, against internal photoemission from one group on 12 channels and photoemission from seven groups on silicon. Between channels, a change in the insulator's conduction edge over the channel's valence edge was 0.68 eV off (root mean square), where 0.5 was allowed and predicting no change gives 0.70. A change of insulator was 0.69 eV off for electrons, against 0.64, and 0.87 for holes, against 0.92. Without silica, both were about twice as far off as predicting no change. Against internal photoemission, the conduction edges of insulators other than silica lay 0.5 eV too low on silicon, on average, and 0.5 eV too high on germanium. Barriers for holes were 0.7 eV too high on average, and Al₂O₃'s and HfO₂'s on silicon 0.9 to 2.3 eV too high. Nine of the alloy channels weren't compared, SiGe among them. The channel's gap, which the barrier for electrons subtracts, is unchecked, as are the density, the permittivity and the bonds.", "properties": {}}, "caveats": ["By our own rule, a cell is partly crystallised if its cations' strongest Bragg peak is over half a perfect crystal's. Glassy ones have 0.15 to 0.4 of it, and some lie between.", "The hybrid's gaps of these glasses can miss those of real films by about 2 eV either way. Silica's is 9.9 eV against a measured 8.9 (Afanas'ev and Stesmans, 2000)."], "quench_ps": 14.4, "partly_crystallised": false, "density_g_cm3": 8.718, "optical_permittivity_zz": 4.069, "gap_ev": {"r2scan": 4.65, "hse06": 5.72, "dielectric_dependent_pbe0": 6.434, "dielectric_dependent_pbe0_with_vibrations": 5.997}, "cations": {"Hf": {"anions_around": 6.594, "median_bond_angstrom": 2.115}, "Mg": {"anions_around": 4.75, "median_bond_angstrom": 2.012}}, "largest_force_left_ev_angstrom": 0.061, "structure_from_learned_potential": {"lattice_angstrom": [[10.978, 0.0, 0.0], [0.0, 10.978, 0.0], [0.0, 0.0, 10.978]], "sites_fractional": [["Hf", 0.4379, 0.8037, 0.2864], ["O", 0.0603, 0.5438, 0.7861], ["O", 0.8747, 0.7571, 0.6576], ["Hf", 0.9648, 0.1684, 0.838], ["O", 0.3472, 0.3637, 0.2101], ["O", 0.1076, 0.2676, 0.5484], ["O", 0.498, 0.1484, 0.9994], ["Mg", 0.1714, 0.6837, 0.7293], ["O", 0.5297, 0.4972, 0.2283], ["O", 0.8508, 0.8086, 0.4165], ["O", 0.0528, 0.7636, 0.8542], ["O", 0.8664, 0.2955, 0.4597], ["O", 0.2699, 0.8624, 0.3705], ["O", 0.4972, 0.5494, 0.7749], ["Hf", 0.2335, 0.5743, 0.464], ["Hf", 0.1956, 0.9987, 0.2462], ["Mg", 0.5218, 0.0692, 0.1596], ["O", 0.8061, 0.4053, 0.2076], ["Hf", 0.9037, 0.6391, 0.8101], ["Hf", 0.5318, 0.047, 0.5383], ["O", 0.0052, 0.7134, 0.1132], ["Hf", 0.3226, 0.5503, 0.1818], ["Hf", 0.6966, 0.5459, 0.2854], ["O", 0.8973, 0.6155, 0.2984], ["O", 0.6902, 0.6575, 0.0776], ["O", 0.5372, 0.7593, 0.9098], ["O", 0.3033, 0.3917, 0.4425], ["Hf", 0.4039, 0.4143, 0.6877], ["O", 0.3732, 0.723, 0.1304], ["O", 0.692, 0.3492, 0.666], ["O", 0.177, 0.1466, 0.357], ["O", 0.0223, 0.9351, 0.2456], ["Hf", 0.3833, 0.8598, 0.0043], ["Hf", 0.8188, 0.3479, 0.0312], ["O", 0.316, 0.2464, 0.6828], ["Mg", 0.1446, 0.7019, 0.9968], ["O", 0.5069, 0.4596, 0.5494], ["O", 0.1672, 0.58, 0.2904], ["Hf", 0.2772, 0.212, 0.5041], ["Hf", 0.7921, 0.9109, 0.7375], ["O", 0.1064, 0.701, 0.5343], ["Hf", 0.0472, 0.4241, 0.6467], ["Hf", 0.4639, 0.3294, 0.0679], ["Hf", 0.0307, 0.2799, 0.3785], ["Mg", 0.1479, 0.2794, 0.0912], ["O", 0.0454, 0.4833, 0.4705], ["Hf", 0.4554, 0.7384, 0.7363], ["O", 0.1624, 0.901, 0.6907], ["O", 0.6852, 0.9278, 0.5948], ["Hf", 0.6908, 0.8352, 0.0114], ["Hf", 0.908, 0.8003, 0.2345], ["Hf", 0.0175, 0.5342, 0.1662], ["Hf", 0.7821, 0.2138, 0.6019], ["O", 0.3043, 0.7474, 0.8588], ["O", 0.6133, 0.7205, 0.3089], ["O", 0.8726, 0.0694, 0.7005], ["O", 0.9679, 0.0036, 0.9327], ["O", 0.0659, 0.3637, 0.223], ["O", 0.2366, 0.4867, 0.6501], ["O", 0.8087, 0.788, 0.8794], ["O", 0.7722, 0.175, 0.1238], ["O", 0.3259, 0.6978, 0.6056], ["O", 0.9785, 0.2439, 0.0093], ["O", 0.6012, 0.7031, 0.6242], ["O", 0.8115, 0.9149, 0.1309], ["O", 0.3325, 0.995, 0.8852], ["O", 0.5483, 0.8973, 0.1092], ["Hf", 0.2762, 0.8737, 0.5589], ["O", 0.1228, 0.1055, 0.1202], ["O", 0.924, 0.1585, 0.2885], ["O", 0.177, 0.5403, 0.0656], ["O", 0.5362, 0.9116, 0.4079], ["O", 0.3771, 0.6387, 0.3566], ["O", 0.6618, 0.3907, 0.3847], ["O", 0.4634, 0.2103, 0.46], ["O", 0.9178, 0.4986, 0.0055], ["O", 0.477, 0.297, 0.8304], ["O", 0.6769, 0.9835, 0.8776], ["O", 0.3362, 0.0423, 0.5282], ["O", 0.7287, 0.5616, 0.8179], ["O", 0.2915, 0.2807, 0.9925], ["O", 0.6916, 0.1342, 0.4523], ["Hf", 0.9315, 0.6481, 0.4965], ["Hf", 0.7457, 0.2404, 0.305], ["O", 0.7845, 0.231, 0.8808], ["O", 0.555, 0.2366, 0.2285], ["O", 0.4275, 0.5043, 0.0153], ["O", 0.1981, 0.8718, 0.0379], ["Hf", 0.9361, 0.0738, 0.1199], ["O", 0.1437, 0.1291, 0.8266], ["Hf", 0.6753, 0.5239, 0.637], ["Hf", 0.3257, 0.1747, 0.8556], ["Hf", 0.6735, 0.7869, 0.4736], ["Hf", 0.4778, 0.3678, 0.3633], ["O", 0.8823, 0.5313, 0.639], ["O", 0.4438, 0.9, 0.6537], ["O", 0.366, 0.9768, 0.1853], ["O", 0.6381, 0.3904, 0.0038], ["Hf", 0.137, 0.9342, 0.8707], ["O", 0.7365, 0.6, 0.4699], ["O", 0.6091, 0.1308, 0.6842], ["Hf", 0.5902, 0.565, 0.9498], ["Hf", 0.6214, 0.1661, 0.8597], ["O", 0.9383, 0.2944, 0.7092]]}, "structure_after_r2scan": {"lattice_angstrom": [[11.055, 0.067, -0.187], [0.067, 11.085, -0.087], [-0.187, -0.087, 10.724]], "sites_fractional": [["Hf", 0.433, 0.7965, 0.3011], ["O", 0.0637, 0.5442, 0.7951], ["O", 0.8654, 0.7532, 0.6565], ["Hf", 0.9673, 0.1688, 0.8321], ["O", 0.3487, 0.3718, 0.2131], ["O", 0.1113, 0.2683, 0.5454], ["O", 0.4922, 0.1495, 0.9993], ["Mg", 0.1739, 0.6758, 0.733], ["O", 0.5322, 0.4946, 0.2228], ["O", 0.8523, 0.8071, 0.4167], ["O", 0.055, 0.7691, 0.8486], ["O", 0.8662, 0.2912, 0.4588], ["O", 0.2643, 0.857, 0.3755], ["O", 0.4962, 0.5477, 0.7729], ["Hf", 0.2336, 0.5734, 0.4678], ["Hf", 0.1952, 0.9898, 0.2361], ["Mg", 0.5154, 0.0707, 0.1628], ["O", 0.8043, 0.4012, 0.2054], ["Hf", 0.904, 0.6329, 0.817], ["Hf", 0.5365, 0.0505, 0.5385], ["O", 0.0017, 0.7137, 0.1097], ["Hf", 0.3232, 0.5519, 0.1774], ["Hf", 0.6965, 0.5488, 0.2813], ["O", 0.8999, 0.6147, 0.2953], ["O", 0.6915, 0.655, 0.0849], ["O", 0.5382, 0.7528, 0.9107], ["O", 0.307, 0.3926, 0.4542], ["Hf", 0.4054, 0.4089, 0.6844], ["O", 0.3827, 0.7225, 0.1342], ["O", 0.6899, 0.3531, 0.6608], ["O", 0.1763, 0.1459, 0.3461], ["O", 0.0221, 0.9345, 0.2478], ["Hf", 0.386, 0.8576, 0.0062], ["Hf", 0.8184, 0.3489, 0.0243], ["O", 0.3142, 0.2449, 0.6825], ["Mg", 0.1409, 0.7089, 0.9995], ["O", 0.5076, 0.4647, 0.5471], ["O", 0.1668, 0.5808, 0.2904], ["Hf", 0.2789, 0.2109, 0.4971], ["Hf", 0.8104, 0.9127, 0.7473], ["O", 0.1013, 0.6904, 0.545], ["Hf", 0.0513, 0.4247, 0.6498], ["Hf", 0.4642, 0.3326, 0.066], ["Hf", 0.0278, 0.2813, 0.3758], ["Mg", 0.1434, 0.2675, 0.0903], ["O", 0.0431, 0.478, 0.4686], ["Hf", 0.4568, 0.7348, 0.7323], ["O", 0.1577, 0.9186, 0.6874], ["O", 0.6884, 0.93, 0.6067], ["Hf", 0.6894, 0.8307, 0.0097], ["Hf", 0.9097, 0.8016, 0.2359], ["Hf", 0.0216, 0.5365, 0.1642], ["Hf", 0.7818, 0.2172, 0.6028], ["O", 0.3046, 0.7526, 0.8572], ["O", 0.6077, 0.7182, 0.3146], ["O", 0.8754, 0.0728, 0.6908], ["O", 0.959, 0.9993, 0.9156], ["O", 0.065, 0.3645, 0.2182], ["O", 0.2404, 0.4915, 0.6591], ["O", 0.8136, 0.784, 0.8858], ["O", 0.7641, 0.1733, 0.1091], ["O", 0.3225, 0.7029, 0.6012], ["O", 0.9726, 0.2398, 0.01], ["O", 0.5981, 0.7021, 0.6208], ["O", 0.8102, 0.915, 0.1321], ["O", 0.3264, 0.9961, 0.8958], ["O", 0.5511, 0.9132, 0.0895], ["Hf", 0.2775, 0.883, 0.5656], ["O", 0.1162, 0.094, 0.1077], ["O", 0.9208, 0.1601, 0.2802], ["O", 0.1759, 0.5477, 0.0605], ["O", 0.5397, 0.9098, 0.4133], ["O", 0.3766, 0.6305, 0.3601], ["O", 0.6647, 0.3941, 0.3858], ["O", 0.4639, 0.2138, 0.4587], ["O", 0.9146, 0.4987, 0.998], ["O", 0.4738, 0.2993, 0.8374], ["O", 0.6868, 0.9825, 0.8784], ["O", 0.3433, 0.0444, 0.5253], ["O", 0.7273, 0.5622, 0.82], ["O", 0.2881, 0.281, 0.9962], ["O", 0.6896, 0.1353, 0.4499], ["Hf", 0.9302, 0.6444, 0.4974], ["Hf", 0.7422, 0.2432, 0.3001], ["O", 0.7845, 0.2337, 0.8667], ["O", 0.5553, 0.2393, 0.2275], ["O", 0.4246, 0.5046, 0.0106], ["O", 0.2, 0.8715, 0.0492], ["Hf", 0.9282, 0.0703, 0.1158], ["O", 0.1438, 0.1324, 0.8328], ["Hf", 0.676, 0.5246, 0.6335], ["Hf", 0.3276, 0.174, 0.8587], ["Hf", 0.6803, 0.7897, 0.4816], ["Hf", 0.4806, 0.373, 0.368], ["O", 0.8854, 0.5288, 0.6429], ["O", 0.4436, 0.8999, 0.6623], ["O", 0.3719, 0.968, 0.1971], ["O", 0.637, 0.3889, 0.0006], ["Hf", 0.1376, 0.9381, 0.872], ["O", 0.7399, 0.6011, 0.4693], ["O", 0.606, 0.1367, 0.6896], ["Hf", 0.588, 0.5619, 0.9502], ["Hf", 0.6258, 0.1599, 0.8701], ["O", 0.9435, 0.2988, 0.709]]}, "run_times": ["r²SCAN and HSE06 on the channel's crystal in our DFT code (8 atoms): 44 s on 16 vCPUs (Intel Xeon).", "melt, quench and vibrations of the glass with PET-MAD, 6 runs (104 atoms): 1,799 to 2,653 s each on 4 vCPUs (AMD EPYC).", "r²SCAN relaxation of the glass in our DFT code, 6 runs (104 atoms): 200 to 712 s each on 16 vCPUs (AMD EPYC).", "levels of the glass in our DFT code, once with HSE06 and twice with dielectric-dependent PBE0, 6 runs (104 atoms): 451 to 629 s each on 16 vCPUs (AMD EPYC).", "melt and quench of the insulator on the channel with PET-MAD, 10 runs (226 atoms): 525 to 1,452 s each on 16 vCPUs (AMD EPYC, Intel Xeon).", "r²SCAN relaxation of the stack in our DFT code, 10 runs (226 atoms): 323 to 952 s each on 16 vCPUs (Intel Xeon)."]}